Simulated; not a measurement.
{"formula": "SrMgBiF", "space_group": "P4/nmm", "property": "refractive index and optical absorption", "method": {"name": "r²SCAN with spin–orbit coupling, by independent particles, with the shift that would give HSE06's gap without the coupling, and without excitons, local fields or phonons", "program": "dft", "known_error": "In our tests it missed 15 measured gaps of compounds of Tl, Pb or Bi by 0.4 eV on average, mostly too low, and eight refractive indices were 4% too high."}, "notes": ["Each transition is smeared by 0.1 eV, which limits how well an onset is placed.", "The remaining notes are on the crystal's structure and ground state.", "Without spin–orbit coupling, the gap in r²SCAN+rVV10 of a compound of Pb, Bi or Po can be far wider than the real one, as it is in PbTe and Bi₂Te₃.", "With spin–orbit coupling a gap in r²SCAN+rVV10 is usually too narrow, so it needn't be nearer the real one than the gap without."], "caution": "Some of these results are doubtful; see the notes after them.", "structure": {"origin_choice": 2, "cell": {"a": 4.508, "c": 9.441}, "sites": [["Sr", "2c", 0.25, 0.25, 0.3763], ["Mg", "2a", 0.75, 0.25, 0], ["Bi", "2c", 0.25, 0.25, 0.8041], ["F", "2b", 0.75, 0.25, 0.5]], "relaxed_in": "r²SCAN+rVV10", "starting_structure": "a calculated one from the Alexandria database"}, "values": {"refractive_index_at_long_wavelengths": 2.87, "electronic_permittivity": 8.23, "refractive_index_at_589_nm": 3.45, "refractive_index_at_589_nm_by_polarisation": {"across c": 3.58, "along c": 3.16}, "birefringence_at_long_wavelengths": 0.177, "birefringence_at_589_nm": 0.421, "abbe_number": null, "onset_of_direct_absorption_at_1_per_μm_eV": 1.56, "onset_above_band_gap_eV": 0.73, "onset_of_direct_absorption_at_10_per_μm_eV": 2.47, "direct_absorption_at_589_nm_per_μm": 4.2, "efficiency_of_an_ideal_solar_cell_0.5_μm_thick_by_direct_absorption_percent": 13.6}, "ground_state": {"method": "r²SCAN+rVV10", "program": "dft", "energy_above_hull_meV_per_atom": 14, "magnetic_order": "none"}, "notes_on_the_results": {"notes": ["Every transition is moved up by 0.09 eV, which without the coupling would make the least direct gap 1.40 eV, as in HSE06. The coupling narrows r²SCAN's least direct gap by 0.55 eV, to 0.76 eV, which the shift makes 0.85 eV. It narrows r²SCAN's band gap by 0.52 eV, and the same change turns the 1.35 eV in HSE06 into 0.83 eV.", "Direct absorption that is under 1 per μm, but can still matter in a thick piece, begins at the least direct gap of 0.85 eV.", "Some polarisation reaches 1 per μm at 1.49 eV, and at 1.94 eV all of them do, a spread of 0.45 eV. By axis, it is first reached at 1.49 eV across c and 1.94 eV along c.", "Up to 8 eV, the mean ε₂, smoothed, has a peak of 18 at 4.4 eV.", "Light of 589 nm lies above the direct gap, so the index there is the real part of a complex one, which we haven't tested and which can change fast with the wavelength. The mean index rises by 0.4714 from 656 to 486 nm, for an Abbe number of 5.2, which doesn't count, since the crystal absorbs at or near those wavelengths.", "Sunlight (AM1.5G) offers 53.0 mA/cm² above the band gap of 0.83 eV, of which a film 500 nm thick on a mirror, with no reflection at its front, absorbs 28.2. With only the radiative loss of a perfect absorber with that gap, a film's efficiency would be 13.6%.", "Without the coupling, by the same functional and shift, absorption would reach 1 per μm at 2.02 eV, which is 0.67 eV above its band gap of 1.35 eV; the spread between polarisations would be 0.61 eV; at 589 nm the absorption would be 1.6 per μm and the index 3.37; a film's efficiency would be 13.8%."]}, "run_times": {"this_property": ["r²SCAN single point, 2 runs (8 atoms): 7 s (75 k-points) and 8 s (192 k-points) on 4 vCPUs (AMD EPYC).", "r²SCAN single point with band energies, 3 runs (8 atoms, 75 k-points): from 7 s (bands at 13 k-points) to 13 s (bands at 59 k-points) on 4 vCPUs (AMD EPYC), summing to 30 s.", "HSE06 single point with band energies (8 atoms, 72 k-points, bands at 3 k-points): 20 s on 16 vCPUs (AMD EPYC).", "r²SCAN+SOC single point with band energies (8 atoms, 75 k-points, with a search for the band edges over many further k-points): 11 s on 16 vCPUs (AMD EPYC).", "r²SCAN+SOC single point with independent-particle optics (8 atoms, 144 k-points, 9,216-point k-mesh for the optics, 92 empty bands): 16 min on 32 vCPUs (AMD EPYC).", "r²SCAN single point with independent-particle optics (8 atoms, 144 k-points, 9,216-point k-mesh for the optics, 46 empty bands): 1.8 min on 16 vCPUs (AMD EPYC).", "r²SCAN single point with independent-particle optics (8 atoms, 100 k-points, 46 empty bands): 1.8 min on 4 vCPUs (AMD EPYC).", "Together these used 9.6 vCPU-hours."]}}